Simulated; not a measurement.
{"formula": "C5H7Br2ClN2O", "space_group": "P2_1/c", "property": "relaxed structure and formation energy", "method": {"name": "r²SCAN+rVV10", "program": "dft", "known_error": "On molecular and organic crystals with hydrogen in our tests, none with a Hubbard U, it put 14 formation energies 0.1 eV per atom below their measured enthalpies, and made volumes 5% too small, on average. Its competing phases and elements may have used any of our builds. Put on one zero, their energies agreed within 0.13 meV per atom in nine of ten, but about one magnetic run in fifty ended in another state."}, "notes": ["The hull is built from a list of measured and predicted phases of these elements, in the same method. Most of those were relaxed by a learned potential and then loosely by DFT, which in a few left the potential's cell as it was.", "The formation energy leaves out zero-point energy, which matters with so much hydrogen, and in our tests those of compounds rich in N–H bonds lay 0.06 to 0.19 eV per atom below their measured enthalpies.", "The cohesive energy is relative to free atoms, and not to free molecules.", "An organic compound can lie far above the hull and still keep, since its bonds change only over high barriers.", "The groups are judged by their atoms' distances, and leave out bonds to metals.", "A label such as C1 counts that element's sites, in the structure's order.", "The formation energy is relative to graphite, H₂ molecules, O₂ molecules, N₂ molecules, solid Br₂ and Cl₂ molecules.", "Our list of phases has no other structure of this formula, so none was compared.", "In a crystal of molecules, the gap in r²SCAN+rVV10 was typically 35 to 45% narrower than by G₀W₀ in our tests."], "structure": {"cell": {"a": 6.55, "b": 16.894, "c": 8.171, "beta": 94.68}, "sites": [["C", "4e", 0.0205, 0.0219, 0.2333], ["C", "4e", 0.0593, 0.1642, 0.2625], ["C", "4e", 0.1241, 0.0902, 0.2035], ["C", "4e", 0.1512, 0.5254, 0.1749], ["C", "4e", 0.2139, 0.5966, 0.1179], ["H", "4e", 0.0724, 0.5343, 0.6872], ["H", "4e", 0.0867, 0.2172, 0.7857], ["H", "4e", 0.1595, 0.7171, 0.1117], ["H", "4e", 0.2779, 0.2391, 0.1781], ["H", "4e", 0.3447, 0.6054, 0.0473], ["H", "4e", 0.4208, 0.7396, 0.4619], ["H", "4e", 0.4005, 0.7021, 0.8139], ["O", "4e", 0.4914, 0.7175, 0.9098], ["N", "4e", 0.1081, 0.6626, 0.1504], ["N", "4e", 0.148, 0.2334, 0.2388], ["Br", "4e", 0.2944, 0.0676, 0.6294], ["Br", "4e", 0.3543, 0.0885, 0.0813], ["Cl", "4e", 0.2216, 0.6623, 0.5986]], "relaxed_in": "r²SCAN+rVV10", "before_relaxation": {"source": "a measured one from the Crystallography Open Database", "space_group": "P2_1/c", "cell": {"a": 6.83, "b": 16.973, "c": 8.198, "beta": 91.64}, "sites": [["C", "4e", 0.0269, 0.022, 0.2371], ["C", "4e", 0.0631, 0.162, 0.2691], ["C", "4e", 0.129, 0.0891, 0.2093], ["C", "4e", 0.1445, 0.5249, 0.176], ["C", "4e", 0.2086, 0.5946, 0.1191], ["H", "4e", 0.069, 0.521, 0.705], ["H", "4e", 0.096, 0.226, 0.781], ["H", "4e", 0.141, 0.709, 0.114], ["H", "4e", 0.25, 0.231, 0.203], ["H", "4e", 0.309, 0.6, 0.054], ["H", "4e", 0.417, 0.742, 0.428], ["H", "4e", 0.419, 0.703, 0.824], ["O", "4e", 0.4814, 0.7169, 0.8912], ["N", "4e", 0.1032, 0.6609, 0.1477], ["N", "4e", 0.1506, 0.2306, 0.2489], ["Br", "4e", 0.2873, 0.0675, 0.6337], ["Br", "4e", 0.36, 0.0876, 0.0923], ["Cl", "4e", 0.21, 0.6648, 0.5888]]}}, "values": {"formation_energy_eV_per_atom": -0.302, "energy_above_hull_meV_per_atom": 204, "cohesive_energy_eV_per_atom": 4.28, "band_gap_eV": 2.6, "gap_is_direct": true, "least_direct_gap_eV": 2.6, "density_g_per_cm3": 2.26, "volume_Å3_per_atom": 12.52, "magnetic_order": "none", "covalent_groups_of_non_metals_per_formula_unit": {"C5H5Br2N2": 1, "H2O": 1}, "dimensions_of_bonding": 0, "is_polar": false, "nearest_neighbours_Å": {"H–O": 0.98, "H–N": 1.01, "C–H": 1.08, "C–N": 1.33, "C–C": 1.37, "C–Br": 1.88, "H–Cl": 2.08}, "neighbours": {"C1": "1 H at 1.09 Å and 2 C at 1.37 and 1.40 Å (C–C–C 119°)", "C2": "2 N at 1.33 and 1.35 Å and 1 C at 1.42 Å", "C3 and C4": "2 C at 1.37 to 1.42 Å (120 to 121° apart) and 1 Br at 1.88 Å", "C5": "1 H at 1.08 Å, 1 N at 1.35 Å and 1 C at 1.37 Å (N–C–C 119°)", "H1 and H5": "1 C at 1.08 to 1.09 Å", "H2": "1 N at 1.01 Å, facing 1 Cl at 2.48 Å (N–H···Cl 144°)", "H3": "1 N at 1.04 Å, facing 1 Cl at 2.08 Å (N–H···Cl 162°)", "H4": "1 N at 1.02 Å, facing 1 O at 1.88 Å (N–H···O 162°)", "H6 and H7": "1 O at 0.98 Å, facing 1 Cl at 2.14 to 2.21 Å (O–H···Cl 168 to 175°)", "O": "2 H at 0.98 Å (106° apart)", "N1": "1 H at 1.04 Å and 2 C at 1.35 Å (C–N–C 125°)", "N2": "2 H at 1.01 and 1.02 Å (118° apart) and 1 C at 1.33 Å", "Br1 and Br2": "1 C at 1.88 Å", "Cl": "2 H at 2.08 and 2.14 Å (75° apart)"}, "lowest_mixture_of_other_formulas": [{"formula": "NH4Cl", "space_group": "P-43m", "share_of_atoms": 0.333, "formation_energy_eV_per_atom": -0.706, "structure_is_from": "the Materials Project"}, {"formula": "NH4Br3", "space_group": "Pnma", "share_of_atoms": 0.278, "formation_energy_eV_per_atom": -0.467, "structure_is_by_analogy": true}, {"formula": "C", "share_of_atoms": 0.25}, {"formula": "CO2", "space_group": "Pa-3", "share_of_atoms": 0.083, "formation_energy_eV_per_atom": -1.384, "structure_is_from": "the Materials Project"}, {"formula": "NH4Br", "space_group": "P-43m", "share_of_atoms": 0.042, "formation_energy_eV_per_atom": -0.6, "structure_is_from": "the Materials Project"}, {"formula": "N2", "space_group": "P4_2/mnm", "share_of_atoms": 0.014, "formation_energy_eV_per_atom": -0.047, "structure_is_from": "the Materials Project"}], "energy_above_that_mixture_meV_per_atom": 204}, "measured": ["Measured at an unlisted temperature: a = 6.830 Å, b = 16.973 Å, c = 8.198 Å and β = 91.64° (Rumyantsev et al., The Journal of Physical Chemistry A, 2015; COD 1520295). The relaxed volume is 5.1% smaller. In the measured cell, the relaxed fractional coordinates put every atom but H within 0.17 Å of its measured place, and every H within 0.32 Å. A measured place of H is often rough, above all where it was found with X-rays, which hardly see H and put it too near the atom that it is bonded to.", "Measured: volume 13.19 Å³/atom (293 K, diffraction)."], "notes_on_the_results": {"notes": ["DFT reaches this structure both by itself and after a learned potential has taken the relaxation's first steps. No distortion of lower symmetry was looked for, except any that an order of spins or orbitals brings, so the crystal may be unstable against one.", "Its volume ends 5% smaller than in the measured structure from which it began. The calculation leaves out thermal and zero-point expansion.", "The strongest bonds, judged by their lengths, form separate C₅H₅N₂Br₂ and H₂O groups and single Cl atoms, and the shortest contact between those is H–O at 1.88 Å. Between atoms other than H it is O–N at 2.87 Å.", "The relaxed crystal is itself among the listed phases, and the Materials Project or the COD lists a sample in its space group.", "No moments survive from a start with parallel spins.", "The band gap is direct, at a point near k = (0.01, 0.08, −0.43). Here k is in the reciprocal axes of the conventional cell."]}, "run_times": {"relaxation_and_ground_state": ["The learned potential PET-MAD, first guess at the structure, which DFT may not use (72 atoms): 41 s on 4 vCPUs (AMD EPYC).", "r²SCAN+rVV10 single point, 2 runs (72 atoms, 12 k-points, spin-polarised): 28 to 36 s each on 16 vCPUs (Intel Xeon).", "r²SCAN+rVV10 relaxation, 5 runs (72 atoms): from 9 s (12 k-points, 2 steps) to 59 s (12 k-points, 13 steps) on 16 vCPUs, summing to 2.1 min.", "r²SCAN+rVV10 single point with band energies, 3 runs (72 atoms, 12 k-points): from 12 s (bands at 20 k-points) to 18 s (bands at 23 k-points) on 16 vCPUs (AMD EPYC), summing to 48 s.", "Together these used 66 vCPU-minutes."]}}